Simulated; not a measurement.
{"formula": "AuInSe2", "space_group": "I-42m", "property": "band gap", "method": {"name": "HSE06, without phonons or spin–orbit coupling, but for the values that name the coupling", "program": "dft", "known_error": "In our tests on 150 semiconductors to which it gave 1 to 4 eV, HSE06 missed the measured gap by 0.3 eV on average, and was up to about 1 eV too narrow in ionic ones."}, "notes": ["HSE06's band edges were sought on its k-mesh, at points where the ground state's bands lie at or near their edges, and where its own levels pointed to a narrower gap. So a place that symmetry doesn't fix is usually taken from those bands, and is only rough.", "The change that spin–orbit coupling makes to the gap is from HSE06 made self-consistent with it.", "In our tests on 16 gaps under 4 eV, HSE06 with the coupling was 0.2 eV narrower than measured on average, and it can be 1 eV narrower in an ionic crystal.", "Coordinates of k are in the reciprocal axes of the conventional cell."], "values": {"band_gap_eV": 2.33, "gap_type": "indirect", "valence_top_at": "near k = (0.2, 0, 1)", "conduction_bottom_at": "Γ", "least_direct_gap_eV": 2.72, "least_direct_gap_at": "Γ", "band_gap_with_spin_orbit_eV": 2.22, "least_direct_gap_with_spin_orbit_eV": 2.7}, "structure": {"cell": {"a": 5.805, "c": 13.158}, "sites": [["Au", "4e", 0, 0, 0.1083], ["In", "4d", 0, 0.5, 0.25], ["Se", "8i", 0.2061, 0.2061, 0.3745]], "relaxed_in": "r²SCAN+rVV10", "starting_structure": "a calculated one from the Open Quantum Materials Database"}, "ground_state": {"method": "r²SCAN+rVV10", "program": "dft", "energy_above_hull_meV_per_atom": 16, "band_gap_eV": 1.8, "band_gap_with_spin_orbit_eV": 1.68, "magnetic_order": "none"}, "run_times": {"this_property": ["HSE06 single point with band energies, 2 runs (8 atoms): 13 s (16 k-points, bands at 2 k-points) and 73 s (75 k-points, bands at 6 k-points) on 16 vCPUs.", "HSE06+SOC single point with band energies (8 atoms, 16 k-points, bands at 2 k-points): 1.8 min on 16 vCPUs (AMD EPYC).", "Together these used 51 vCPU-minutes."]}}